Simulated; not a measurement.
{"formula": "U2PtC2", "space_group": "I4/mmm", "property": "surface energy and work function", "of": {"face": "(0 0 1)", "termination": "half a plane of Pt, with U at 1.88 Å beneath it as cut"}, "method": {"name": "r²SCAN on a slab", "program": "dft", "known_error": "In our r²SCAN tests on four faces of Fe and Ni, work functions were 0.25 to 1.0 eV too low, and Fe's mean surface energy matched measurement; other magnets' are untested."}, "notes": ["The slab was started in the crystal's magnetic order, and no other was tried at the face.", "Its f electrons can settle in other orbitals than the crystal's, which isn't checked directly. In our tests that moved a metal's surface energy by about 0.1 J/m², and made an oxide's far too high.", "The surface stress is rough: in our test on one face of a metal, it went from 0.8 to 1.9 N/m with the mesh and the thickness.", "The moments are sizes, for each element's outermost atoms, however deep those lie. Each is within a sphere whose radius is about 0.4 of its atom's shortest bond, so a change in that bond at the face changes the value by that alone.", "The cut leaves half of one plane on each side, and a face that ends in a whole plane can have very different values.", "The cut breaks 31.7 U–Pt (3.14 Å), 7.9 Pt–C (2.11 Å) and 7.9 U–U (3.76 Å) bonds per nm², for the two new faces together.", "The slab is bare and stoichiometric. A learned potential (PET-OMat) chose its cut and starting positions, from which r²SCAN relaxed it. A reconstruction may have been missed, and no other thickness was tried.", "The values leave out spin–orbit coupling.", "The remaining notes are on the crystal's structure and ground state.", "A partly filled 5f shell has several states in r²SCAN, and a calculation can end in one that is up to 0.1 eV per atom above the lowest, with another gap and another ranking of the magnetic orders. In our tests, r²SCAN's volumes for metals with moments on uranium ran from 4% too small to 7% too large. In our tests against measurement, r²SCAN bound uranium's carbides too weakly, by 0.05 to 0.3 eV per atom, and most where they have least carbon.", "DFT can miss strong correlation in the 5f bands of uranium, so the real states at the Fermi level may be quite different.", "r²SCAN can give a metal moments that are too large, or that the real one lacks, and can choose the wrong order."], "caution": "Some of these results are doubtful; see the notes after them.", "structure": {"cell": {"a": 3.55, "c": 12.592}, "sites": [["U", "4e", 0, 0, 0.3508], ["Pt", "2a", 0, 0, 0], ["C", "4e", 0, 0, 0.1674]], "relaxed_in": "r²SCAN", "starting_structure": "a calculated one from the Materials Project", "slab": {"atoms": 20, "thickness_A": 12.6, "surface_cell": {"a": 3.55, "b": 7.1, "gamma": 90.0}}}, "values": {"surface_energy_J_per_m2": 1.94, "work_function_eV": 4.08, "tensile_surface_stress_averaged_over_directions_N_per_m": 2.9, "outer_atoms_move_out_from_slab_middle_A": {"Pt": -0.18}, "moment_within_spheres_of_topmost_atoms_μB": {"U": 1.5}, "their_moment_within_spheres_in_the_crystal_μB": {"U": 1.32}}, "ground_state": {"method": "r²SCAN", "program": "dft", "energy_above_hull_meV_per_atom": 0, "magnetic_order": "ferromagnetic"}, "notes_on_the_results": {"notes": ["Those differ slightly, which adds to the error of any difference between the runs, and can by itself fail a check.", "Another cut of this face gives 2.01 J/m², as the mean of its two sides.", "The remaining notes are on the crystal's structure and ground state.", "The ground state's moments on uranium are the spins alone, without the orbital moments that spin–orbit coupling brings. The real moments on uranium, and their order, may be quite different, and in many such metals they vanish.", "Spin–orbit coupling takes the ground state's density of states at the Fermi level from 0.63 to 0.87 per eV per atom. So large a change may come from a sharp peak, and is then unreliable."]}, "run_times": {"this_property": ["The learned potential PET-OMat, first guess at the structure, which DFT may not use (5 atoms): 10 s on 4 vCPUs (AMD EPYC).", "The learned potential PET-OMat, screening and relaxations of candidate slabs, 3 runs (at most 96 atoms): from 26 s (1 face) to 2.0 min (13 faces) on 16 vCPUs (AMD EPYC), summing to 3.1 min.", "r²SCAN relaxation in a fixed cell, 3 runs (spin-polarised, cell with vacuum): from 63 s (20 atoms, 66 k-points, 6 steps) to 2.4 min (20 atoms, 66 k-points, 5 steps) on 16 vCPUs (AMD EPYC), summing to 5.2 min.", "r²SCAN single point, 7 runs (spin-polarised): from 23 s (10 atoms, 256 k-points, cell with vacuum) to 3.2 min (20 atoms, 128 k-points, cell with vacuum) on 16 vCPUs (AMD EPYC), summing to 8.7 min.", "r²SCAN single point (5 atoms, 2,432 k-points, spin-polarised): 2.9 min on 4 vCPUs (AMD EPYC).", "r²SCAN relaxation in a fixed cell (10 atoms, 121 k-points, spin-polarised, cell with vacuum, 6 steps): 2.2 min on 16 vCPUs (AMD EPYC).", "Together these used 5.3 vCPU-hours.", "These runs were for 4 cuts of its faces together."]}}